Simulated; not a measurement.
{"formula": "PtSb2", "space_group": "Pa-3", "property": "sound speeds, the Debye temperature, and rough estimates of the thermal conductivity", "method": {"name": "Christoffel's equation for sound, starting from the crystal as relaxed in r²SCAN+D3", "program": "dft", "run_in": "r²SCAN+D3", "by_quantity": ["Debye temperature, longitudinal speed of sound, transverse speed of sound: r²SCAN+D3, from the elastic constants"], "in_general": "The elastic constants, from strained cells in the ground state's own method, give the speeds and the Debye temperature. Cahill's model gives the conductivity of a glass, and Slack's formula a rough one for the crystal, with no scattering calculated and the anharmonicity guessed from Poisson's ratio. In our test on 51 measured crystals, with r²SCAN's elastic constants, Slack's was typically off by a factor of 2.6, either way. The ground state's own program gives the stresses. Our own scripts fit the elastic constants to them, and apply the published formulas."}, "structure": {"cell": {"a": 6.468}, "sites": [["Pt", "4a", 0, 0, 0], ["Sb", "8c", 0.3753, 0.3753, 0.3753]], "relaxed_in": "r²SCAN+D3", "starting_structure": "a measured one from the Crystallography Open Database"}, "values": {"longitudinal_sound_speed_of_a_polycrystal_in_km/s": 4.54, "shear_sound_speed_of_a_polycrystal_in_km/s": 2.61, "Debye_mean_of_the_sound_speeds_in_km/s": 2.88, "highest_sound_speed_in_any_direction_in_km/s": 4.88, "lowest_sound_speed_in_any_direction_in_km/s": 2.36, "acoustic_impedance_of_a_polycrystal_in_MRayl": 48.8, "Debye_temperature_from_the_elastic_constants_in_K": 304, "least_lattice_thermal_conductivity_at_300_K_by_Cahill's_model_in_W/(m_K)": 0.64, "lattice_thermal_conductivity_at_300_K_by_Slack's_formula_in_W/(m_K)": null}, "notes_on_the_results": {"notes": ["Sound, from the elastic constants by the DFT code's r²SCAN+D3: in a polycrystal 4.54 km/s lengthwise and 2.61 in shear, from a bulk modulus of 124 GPa, a shear modulus of 73.3 GPa and a density of 10.76 g/cm³. Its acoustic impedance is 48.8 MRayl.", "The three waves' speeds in km/s are 4.88, 2.36 and 2.36 along a. Over all directions they range from 2.36 to 4.88.", "Debye temperature: 304 K, from a mean speed of 2.88 km/s, which is over the single crystal's directions and weights the slowest waves most.", "Cahill's model gives 0.64 W/(m K) at 300 K for the conductivity that its lattice would have as a glass, which is roughly the least that it could have.", "In r²SCAN+D3 it is a metal, whose electrons carry and scatter heat, so Slack's estimate is left out."]}, "run_times": {"this_calculation": ["r²SCAN+D3 relaxation in a fixed cell for the elastic constants, 2 runs (12 atoms, 11×11×11 k-mesh, 4 steps): 4.6 to 5.6 min each on 16 vCPUs (Intel Xeon)."]}}